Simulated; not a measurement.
{"formula": "C6H6AgClO4", "space_group": "Cmcm", "property": "lattice thermal conductivity", "of": {"temperature_K": 300}, "method": {"name": "the phonons' Boltzmann equation with three-phonon, four-phonon and isotope scattering, and wave-like tunnelling between branches, on forces from r²SCAN+rVV10", "program": "The DFT code, phono3py 4.13 and FourPhonon 1.3, with our own scripts for the force constants", "known_error": "In our tests near 300 K, some in PBEsol, crystals that were too anharmonic for this method or had imaginary modes came out at 0.3 to 4 times the measured value."}, "notes": ["An element's sites are numbered in the order in which the structure lists them.", "Wavevectors q are in the reciprocal axes of the conventional cell.", "The remaining notes are on the crystal's structure and ground state.", "r²SCAN+rVV10 puts Cu's and Ag's filled d levels too high, so such a compound's gap is typically 0.6 to 1.1 eV too narrow, and can close."], "caution": "Some of these results are doubtful; see the notes after them.", "values": {"conductivity_W_per_m_K": null}, "structure": {"cell": {"a": 7.779, "b": 7.714, "c": 11.773}, "sites": [["Ag", "4c", 0, 0.0291, 0.25], ["H", "8e", 0.319, 0, 0], ["H", "16h", 0.1602, 0.2139, 0.6164], ["C", "8e", 0.1798, 0, 0], ["C", "16h", 0.0904, 0.1169, 0.5682], ["O", "8f", 0, 0.3329, 0.15], ["O", "8g", 0.1515, 0.5533, 0.25], ["Cl", "4c", 0, 0.4439, 0.25]], "relaxed_in": "r²SCAN+rVV10", "starting_structure": "a measured one from the Crystallography Open Database"}, "ground_state": {"method": "r²SCAN+rVV10", "program": "dft", "energy_above_hull_meV_per_atom": 669, "magnetic_order": "none"}, "notes_on_the_results": {"notes": ["The conductivity isn't settled, since at 300 K the calculated widths of its phonons are on average 47.1% of their frequencies, counting none as over 100%, and we trust this perturbation theory only up to 8%. Without four-phonon scattering, whose calculated rates are unsure once they are so high, the mean width would be 23.8%. The fitted force constants give no imaginary phonon.", "The solution itself came to 2.46 W/(m K), as a mean over directions. That and the figures below may be far off, and count as no values. In our tests, crystals that were too anharmonic mostly came out at 0.4 to 0.9 times their measured conductivities, but CuI at 4 times. The force constants were fitted to the forces in 40 randomly displaced supercells, with Born charges found by perturbation theory with r²SCAN.", "By direction, the solution came to 3.36 W/(m K) along a, 2.03 along b and 1.98 along c.", "The heat capacity is 1.86 MJ/(m³ K). In displacements as large as classical thermal motion's, the cubic forces are 14% of the harmonic ones. The strongest bonds set that figure, which says little of a loosely held atom. Over all the modes, most of which carry little heat, the phonons' widths are on average 47.1% of their frequencies, and would be 23.8% without four-phonon scattering. Four-phonon collisions make 50% of the scattering of those that carry the heat.", "Half of the heat is carried by phonons below 109 cm⁻¹, and nine tenths below 764, in a spectrum that reaches 3202 and whose widest gap runs from 1607 to 3170. Half is carried by free paths of over 0.34 nm, in modes that hold 5.1% of the heat capacity. Half is carried by phonons that are faster than 1.0 km/s, and half by those that live longer than 0.52 ps. These medians follow whichever modes still carry the heat, so more scattering can raise them.", "By frequency, in steps of 100 cm⁻¹ from zero, the shares of the heat are 48, 17, 1, 0, 14, 0, 3, 9, 2 and 2%, with 4% above 1000. By branch, counted from the lowest at each wavevector, the first 6 carry 13, 11, 7, 1, 2 and 1%, and the other 102 together 65%.", "These are the 8 modes with the largest shares of the heat on this mesh of 150 wavevectors, each with its number of equivalent wavevectors, its frequency, speed and lifetime, and their joint share: branch 1 at q = (0, 1/5, 0), ×2, 9 cm⁻¹, 1.0 km/s, 7.0 ps, 5.8%; branch 1 at q = (1/5, 0, 0), ×2, 9 cm⁻¹, 1.2 km/s, 3.4 ps, 3.9%; branch 3 at q = (1/5, 1/5, 0), ×4, 34 cm⁻¹, 1.8 km/s, 0.89 ps, 3.6%; branch 2 at q = (1/5, 1/5, 0), ×4, 27 cm⁻¹, 2.0 km/s, 0.67 ps, 3.6%; branch 2 at q = (0, 1/5, 1/3), ×4, 22 cm⁻¹, 1.5 km/s, 0.85 ps, 2.8%; branch 2 at q = (1/5, 2/5, 0), ×4, 29 cm⁻¹, 1.7 km/s, 0.60 ps, 1.9%; branch 1 at q = (0, 2/5, 1/3), ×4, 24 cm⁻¹, 0.94 km/s, 1.8 ps, 1.7%; branch 2 at q = (1/5, 0, 0), ×2, 19 cm⁻¹, 2.0 km/s, 0.35 ps, 1.1%. The modes nearest Γ also stand for the longer waves that the mesh misses, so their shares, and those of the lowest frequencies, depend on the mesh. The four-phonon rates are sampled at random, so the lifetime and share of a mode that is scattered mostly that way can be far off.", "It would be 5% higher without four-phonon scattering, the same with one isotope of each element, and the same by relaxation times, which treat every collision as resisting the flow. Tunnelling between modes gives 99% of it, or 2.4 W/(m K), which is left out of the shares of the heat above. In grains of 100 nm, whose walls scatter every phonon, it is 2.46 W/(m K), or 100% as much. That includes 2.4 W/(m K) of tunnelling, which was calculated again with the walls' scattering added to the modes' widths. Of the heat in those grains, tunnelling aside, half is carried below 112 cm⁻¹ and nine tenths below 764, and the lowest three branches carry 30%. With tunnelling, the conductivity within such a grain is 3.36 W/(m K) along a, 2.02 along b and 1.98 along c. Tunnelling isn't calculated again for the mean values without four-phonon scattering and with one isotope of each element, but is held at 2.4 W/(m K).", "By the fitted force constants, the lowest optical mode at Γ is 31 cm⁻¹, moving the atoms mostly along a, with 96% of its kinetic energy on Ag; and the lowest mode of the waves that double the cell, at q = (1/2, 1/2, 0), is 22 cm⁻¹, with 59% of its kinetic energy on O (59% on O1), 24% on C (16% on C2) and 15% on Cl. Under 40 cm⁻¹ the fit can be off by tens of cm⁻¹, and can hide a weak instability. A mode can be low because its atoms are heavy, so these shares needn't show which atom is held most loosely.", "At 300 K its phonons are strongly damped. Heat then also shifts their frequencies, which is left out, and can change the value by a third or more. The widths and the four-phonon share may be too high, and the conductivity too low, since the crystal has stiff bonds, with phonons up to 3202 cm⁻¹, and where such bonds swing, as in a molecular ion, this method can overstate four-phonon scattering. Hydrogen's zero-point motion is large, and its effect on the force constants is left out. In our test, r²SCAN gave LiH 1.5 times its measured conductivity, and NaH 3 times a pressed pellet's.", "In its harmonic spectrum, by frozen waves, a mode at Γ or on the zone's boundary is too soft, beside the calculation's noise, to be sure of its frequency or that it's real."]}, "run_times": {"this_property": ["Drawing of randomly displaced supercells: 3 s on 4 vCPUs (AMD EPYC).", "r²SCAN+rVV10 single point, 44 runs: from 6 s (108 atoms, 2 k-points) to 36 s (180 atoms, 2×2×2 k-mesh) on 16 vCPUs (AMD EPYC), summing to 8.9 min.", "r²SCAN DFPT permittivity and Born charges with their ground state (36 atoms, 36 k-points, further k-points of its own for the field's response): 18 s on 16 vCPUs (AMD EPYC).", "phono3py and FourPhonon, phonon Boltzmann transport with three-phonon scattering and randomly sampled four-phonon processes, after a fit of force constants to given forces (36 atoms, 150 three-phonon q-points): 5.5 min on 16 vCPUs (AMD EPYC).", "Together these used 3.9 vCPU-hours."]}}